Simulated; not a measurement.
{"formula": "Y3ScO6", "space_group": "Cmc2_1", "property": "point defect", "of": {"defect": "Y vacancy", "site": ["Y", "8b", 0.1998, 0.3874, 0.053]}, "method": {"name": "r²SCAN supercell at one k-point, searched from several starting structures in PBEsol, corrected for its size, and set against HSE06's band edges", "program": "VASP 6.6.1, with our DFT code for the band edges and the permittivity, and pydefect 0.10.1 for the correction"}, "notes": ["At a charge of −1 or above, the vacancy's holes can bond the anions around it in many ways. So further starting structures brought those anions together, or moved one towards the empty site. The most promising new structures, if any, were also relaxed in r²SCAN, and count where it finds them clearly lower. A still lower one isn't ruled out.", "The remaining notes are on the crystal's structure and ground state.", "The gap in r²SCAN is typically 20 to 30% too narrow, by our tests."], "caution": "Some of these results are doubtful; see the notes after them.", "values": {"host_band_gap_eV": 5.39, "stable_charges": [2, 1, 0, -1, -3], "transition_levels": [{"charges": "+2/+1", "above_valence_band_eV": 0.67, "below_conduction_band_eV": 4.73}, {"charges": "+1/0", "above_valence_band_eV": 1.01, "below_conduction_band_eV": 4.38}, {"charges": "0/-1", "above_valence_band_eV": 1.17, "below_conduction_band_eV": 4.23}, {"charges": "-1/-3", "above_valence_band_eV": 1.9, "below_conduction_band_eV": 3.5}], "formation_energy_with_fermi_level_at_valence_band_top_eV": {"+3": 3.84, "+2": 3.47, "+1": 4.14, "0": 5.15, "-1": 6.31, "-2": 8.41, "-3": 10.11}, "formation_energy_with_fermi_level_in_mid_gap_eV": 2.02, "growth_for_these_energies": {"favours_the_defect": "most", "chemical_potentials_from_elements_at_0_K_eV": {"Y": -8.03}, "in_equilibrium_with": ["the phases into which the crystal would decompose, in its place", "O₂ gas at 1000 K and 1 bar", "solid Y₂O₃ from the Materials Project"]}, "opposite_growth": {"chemical_potentials_from_elements_at_0_K_eV": {"Y": -0.04}, "in_equilibrium_with": ["the phases into which the crystal would decompose, in its place", "elemental Sc", "solid Sc₂O₃ from the Materials Project", "solid Y₂O₃ from the Materials Project"], "adds_to_formation_energy_eV": 7.99}, "unpaired_electrons": {"+2": 1, "+1": 0, "0": 1, "-1": 0, "-3": 0}, "capture_of_a_carrier": {"charge_before": -1, "captures": "electron", "zero_phonon_line_eV": 3.3, "relaxation_energy_eV": 3.45, "mean_phonon_energy_meV": null, "huang_rhys_factor": null, "classical_barrier_to_nonradiative_capture_eV": null, "emission_peak_if_radiative_eV": null, "emission_width_at_300_K_eV": null}}, "structure": {"cell": {"a": 8.909, "b": 10.938, "c": 5.533}, "sites": [["Y", "4a", 0, 0.1028, 0], ["Y", "8b", 0.1998, 0.3874, 0.053], ["Sc", "4a", 0, 0.3388, 0.57], ["O", "4a", 0, 0.2775, 0.2254], ["O", "4a", 0, 0.4825, 0.8346], ["O", "8b", 0.1557, 0.2477, 0.7494], ["O", "8b", 0.1608, 0.0147, 0.2743]], "relaxed_in": "r²SCAN", "starting_structure": "a calculated one from the Alexandria database"}, "ground_state": {"method": "r²SCAN", "program": "our DFT code", "energy_above_hull_meV_per_atom": 66, "magnetic_order": "none"}, "notes_on_the_results": {"notes": ["Charges from +3 to −3 were calculated, in a supercell of 80 atoms whose images lie 10.5 Å apart. There, at one mean-value k-point, away from Γ, VASP relaxed 68 defect structures with PBEsol, and then, with r²SCAN, the best at each charge that the defect held. A relaxation stops, often at its first step in the second functional, once it is predicted to gain under 4 meV more in the first or 8 meV in the second, and that gain is counted. One that runs out of steps may have up to 50 meV left. The size correction (after Kumagai and Oba) uses a static permittivity of 14.4 to 17.9 by axis. Of two sites it is on the one that is lowest at a charge of −3, by 0.55 eV in PBEsol. Its other charges were started only there, and on another site its levels may differ.", "Aligned by the mean electrostatic potential, HSE06's valence-band top lies 0.73 eV below r²SCAN's, and its conduction-band bottom 0.36 eV above r²SCAN's, whose gap is 4.30 eV with the supercell's settings. Unless it is said below, a deep level stays put while those edges move, so its depth changes by that edge's shift.", "The level (−1/−3) takes more than one electron at once (negative U), and there the charge −2 lies 0.20 eV higher.", "At a charge of −3, its 6 nearest O (at first 2.23 to 2.39 Å away) move by 0.1 to 0.6 Å outwards. At a charge of −1, one O atom nearby moves 1.6 Å, and then has 1 O at 1.51 Å. At a charge of 0, with one unpaired electron and 85% of the atoms' spin on two O, one O atom nearby moves 1.6 Å, and then has 1 O at 1.36 Å. At a charge of +1, one O atom nearby moves 2.9 Å, into the empty site, and then has 2 O at 1.47 Å. At a charge of +2, with one unpaired electron and 49% of the atoms' spin on one O, one O atom nearby moves 2.6 Å, into the empty site, and then has 2 O at 1.44 Å.", "At a charge of +3 it or the atoms near it can rearrange, but the best such structure that was found misses being stable by 0.37 eV where it comes nearest: one O atom nearby moves 3.4 Å, into the empty site, and then has 1 O at 1.40 Å, and 4 atoms have between them formed 2 O–O bonds of 1.39 Å.", "These energies put the crystal 61 meV per atom above its competing phases of other formulas, so it is taken as level with them, which narrows the chemical potentials' range or fixes them.", "At a charge of −1 the defect can capture an electron from the conduction-band bottom, which frees 3.30 eV. The atoms then rearrange, by 8.9 amu^½ Å in mass-weighted distance, and give 3.45 eV to phonons, which is more than that, so it gives off no light. Of that relaxation, 0.15 eV is the correction for the cell's size, mostly for the ions' polarisation beyond it. The motion and its forces are only those within the cell. An atom moves by 1.5 Å or more, so that distance is too long if a like site lies nearer. By the forces that set off that motion, the phonons' mean energy is 38 meV, and so the Huang–Rhys factor is 92. The two states' parabolas cross 0.00 eV up, which is the classical barrier to capture without light. Any error in HSE06's gap passes into these energies. This capture is at the level (−1/−2), 2.09 eV above the valence-band top and 3.30 eV below the conduction-band bottom. That isn't among the levels above, since the state at a charge of −2 misses being stable by 0.20 eV where it comes nearest. In that state, with one unpaired electron and 60% of the atoms' spin on one O, its 6 nearest O (at first 2.23 to 2.39 Å away) move by 0.1 to 0.6 Å outwards. One pair of parabolas doesn't describe so long a move, so the phonons' energy, the Huang–Rhys factor and the barrier can't be trusted. The electron is taken from its band's edge, though by this method it first traps itself in this crystal, by 0.38 eV, which would lower the zero-phonon line by as much. In our tests in GaN, this method's emission peaks were 0.15 to 0.9 eV too low.", "O₂ is taken as no richer than at 1000 K and 1 bar, and all else is at 0 K. With the Fermi level less than 2.02 eV below the conduction-band bottom its energy is below zero, so it would form until it had pushed the Fermi level back. No growth is in equilibrium with so unstable a crystal. Its own atoms' chemical potentials are on average 0.06 eV higher than those that are used, and one element's may be many times that, which would shift the formation energies, but not the levels.", "The size correction reaches 1.6 eV, so the energy at a charge of −3 is less sure. The level (+2/+1) lies inside r²SCAN's own valence band, and would leave the gap if it moved with that edge to HSE06's. By this method, the last hole at a charge of +2 is bound hardly more deeply, if at all, than one that traps itself in the perfect crystal, which gains 0.55 eV with its self-interaction avoided. So it may belong or pass to the host, and that charge may not be stable. The charge 0 is stable by only 0.08 eV, which is within this method's error, so it may not be stable at all. Only the nearest neighbours are listed, so longer bonds may be left out. HSE06 often makes so wide a gap too narrow, by a few tenths of an eV or, in the widest, by over 2 eV, so levels may lie further from one edge or both than is given, and one just inside the true gap may be missed. The edges' error also passes into the formation energies of charged states, and of those with a shallow or localised carrier.", "The remaining notes are on the crystal's structure and ground state.", "The crystal lies 66 meV per atom above another structure of this formula, one built by analogy with a form of Ho₃ScO₆, in space group R-3."], "on_the_method": {"known_error": "This sort of defect wasn't checked systematically, but donors' levels deeper than 0.1 eV were 0.4 eV from measured ones on average, and anion vacancies' 0.6 eV; formation energies were 0.5 eV off for Schottky and Frenkel pairs, nearly all in halides, and a like calculation of neutral oxygen vacancies was 0.8 eV off."}}, "run_times": {"this_property": ["Our DFT code, r²SCAN single point (20 atoms, 36 k-points): 12 s on 4 vCPUs (AMD EPYC).", "Our DFT code, HSE06 single point with band energies (20 atoms, 36 k-points, bands at 3 k-points): 87 s on 16 vCPUs (AMD EPYC).", "Our DFT code, r²SCAN single point with band energies (20 atoms, 64 k-points, bands at 4 k-points): 14 s on 4 vCPUs (AMD EPYC).", "Our DFT code, r²SCAN DFPT Γ-point phonons, permittivity and Born charges with their ground state (20 atoms, 36 k-points, further k-points of its own for the field's response): 52 s on 16 vCPUs (AMD EPYC).", "pydefect, finite-size charge corrections, 75 runs: 2 to 4 s each on 4 vCPUs, summing to 2.8 min.", "Its runs, timed or not, include those on the perfect crystal, and any on an element, but not those behind its hull of competing phases."]}}